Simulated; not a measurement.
{"formula": "Sr2PaS4", "space_group": "Pbam", "property": "band gap", "method": {"name": "HSE06, without phonons or spin–orbit coupling", "program": "dft", "known_error": "We have no test on such magnets, and in our tests on four magnetic dioxides of actinides HSE06 missed the measured gap by 0.3 eV on average."}, "notes": ["Whether the gap is direct is judged in the zone of the magnetic cell, which is twice as large as the crystal's primitive cell and folds its bands.", "Spin–orbit coupling, which is left out, splits a partly filled f shell, and may change this gap markedly.", "The remaining notes are on the crystal's structure and ground state.", "Few compounds of Pa have been made, so a missing competing phase is likelier than usual.", "A partly filled 5f shell has several states in r²SCAN, and a calculation can end in one that is up to 0.1 eV per atom above the lowest, with another gap and another ranking of the magnetic orders.", "r²SCAN puts the filled 5f levels of protactinium too high and the empty ones too low, so the real gap may be much wider than r²SCAN's.", "r²SCAN+rVV10 can choose the wrong magnetic order, or give one to a crystal that really has none."], "caution": "The crystal's structure or ground state is in some doubt; see the notes after the results.", "values": {"band_gap_eV": 2.17, "gap_type": "direct", "least_direct_gap_eV": 2.17, "band_gap_with_spin_orbit_eV": null}, "structure": {"cell": {"a": 7.357, "b": 12.117, "c": 4.23}, "sites": [["Sr", "4g", 0.0842, 0.3165, 0], ["Pa", "2b", 0, 0, 0.5], ["S", "4g", 0.2339, 0.0476, 0], ["S", "4h", 0.1347, 0.7938, 0.5]], "relaxed_in": "r²SCAN+rVV10", "starting_structure": "a calculated one from the Alexandria database"}, "ground_state": {"method": "r²SCAN+rVV10", "program": "dft", "energy_above_hull_meV_per_atom": 19, "band_gap_eV": 0.79, "band_gap_with_spin_orbit_eV": 0.64, "magnetic_order": "antiferromagnetic", "kind_of_order_is_decided_in_this_method": false}, "notes_on_the_results": {"notes": ["HSE06 with spin–orbit coupling isn't set up here for magnets. The change that the coupling makes in r²SCAN+rVV10 would leave a gap of 2.01 eV, but what it does to this partly filled shell there needn't hold in HSE06.", "The remaining notes are on the crystal's structure and ground state.", "The ground state's moments on protactinium are the spins alone, without the orbital moments that spin–orbit coupling brings. The real moments on protactinium, and their order, may be quite different, or they may vanish.", "The magnetic order is undecided, since the lowest states are too close to rank with confidence.", "The gap depends on the order: in r²SCAN+rVV10 and on the same k-points, another state, with a net moment of 1.0 μB per formula unit, has a gap that is 0.18 eV narrower."]}, "run_times": {"this_property": ["HSE06 single point with band energies, 2 runs (28 atoms, 12 k-points, bands at 7 k-points, spin-polarised): 10 to 13 min each on 32 vCPUs (Intel Xeon).", "PBEsol+U single point, 2 runs (28 atoms, 4 k-points, spin-polarised): 33 s to 2.9 min each on 4 vCPUs (Intel Xeon).", "PBEsol+U search for the lowest filling of the orbitals (28 atoms, 4 k-points, spin-polarised, light settings): 3.6 min on 4 vCPUs (Intel Xeon).", "Together these used 13 vCPU-hours."]}}